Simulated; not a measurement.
{"material": "amorphous Sn₄₇In₄₀Ga₁₃ oxide", "nominal_atomic_percent": {"Ga": 4.75, "In": 14.63, "O": 63.44, "Sn": 17.18}, "how_its_cells_were_made": "The learned potential PET-MAD-S 1.6 cooled 6 melts of about 101 atoms (starting temperature 3300 to 3800 K) at 73 to 250 K/ps, with its pressure corrected to DFT's, to 45% of their starting temperature, and then to 300 K in a few ps. VASP, in r²SCAN+rVV10 without spin, then relaxed each glass's atoms and volume at 0 K. Springs kept the hot anions from pairing. So fast a quench leaves more disorder than a real glass has, and the composition may really crystallise or unmix.", "cell": "Number 6 of 6. One cell's values scatter about the glass's.", "atoms_in_the_cell": {"Ga": 5, "In": 15, "O": 66, "Sn": 18}, "structure": {"method": "A learned potential's quench, last relaxed in r²SCAN+rVV10 by our DFT code.", "cubic_cell_side_angstrom": 10.959, "positions_angstrom": {"Ga": [[2.19, 10.27, 4.82], [3.59, 5.11, 5.37], [8.91, 1.26, 7.48], [2.01, 6.28, 1.51], [7.36, 8.5, 3.37]], "In": [[1.1, 1.89, 6.1], [4.01, 2.29, 4.28], [7.23, 8.59, 10.92], [6.71, 0.86, 4.91], [4.69, 4.59, 10.79], [8.19, 6.16, 5.56], [6.89, 9.41, 6.95], [3.94, 8.02, 5.42], [9.7, 9.47, 5.18], [10.43, 3.56, 0.61], [9.41, 3.38, 4.7], [10.74, 6.77, 9.98], [0.9, 9.65, 7.45], [3.09, 8.4, 10.29], [7.82, 4.94, 10.21]], "O": [[0.86, 6.0, 8.29], [10.09, 2.54, 6.88], [9.8, 7.08, 4.23], [5.49, 10.79, 6.4], [2.8, 9.48, 6.57], [8.71, 10.64, 0.51], [0.3, 2.55, 4.33], [1.38, 8.47, 4.39], [10.0, 9.88, 3.16], [2.56, 2.41, 2.61], [9.42, 0.41, 9.09], [1.61, 10.73, 3.14], [2.33, 1.41, 10.69], [0.7, 10.19, 0.81], [4.36, 4.77, 7.02], [4.08, 1.76, 8.64], [5.35, 7.98, 6.85], [3.01, 4.22, 9.66], [3.73, 10.13, 9.21], [0.85, 9.06, 9.37], [7.65, 1.75, 1.4], [3.94, 5.77, 1.44], [0.41, 10.77, 5.74], [1.66, 3.62, 7.37], [5.67, 7.93, 2.86], [10.66, 1.66, 1.59], [7.37, 10.34, 3.36], [1.28, 4.5, 1.31], [7.43, 2.1, 8.17], [5.43, 1.22, 3.24], [6.54, 6.61, 10.37], [9.33, 8.28, 10.22], [1.8, 6.8, 10.66], [10.0, 4.42, 2.92], [6.98, 5.81, 7.24], [10.41, 5.16, 5.96], [2.47, 6.47, 6.21], [9.32, 5.47, 8.8], [6.04, 4.32, 9.15], [7.0, 8.63, 8.8], [5.56, 2.45, 5.88], [0.13, 7.25, 1.75], [6.47, 4.59, 1.18], [8.38, 10.86, 6.32], [7.5, 6.02, 3.48], [1.6, 5.85, 3.64], [4.58, 6.28, 4.45], [2.62, 3.71, 4.86], [8.21, 7.97, 1.81], [1.67, 0.83, 7.91], [3.92, 9.62, 4.11], [2.61, 8.25, 1.75], [5.22, 3.91, 3.38], [3.63, 10.95, 1.3], [2.97, 0.95, 5.55], [3.98, 6.84, 9.05], [7.8, 4.06, 5.74], [8.71, 3.07, 10.43], [6.28, 0.15, 10.23], [0.28, 3.27, 9.58], [7.78, 8.34, 5.26], [8.47, 1.67, 4.02], [4.94, 2.49, 0.38], [5.05, 8.83, 0.36], [10.65, 8.14, 6.55], [9.49, 5.54, 0.49]], "Sn": [[6.33, 3.73, 7.21], [0.78, 8.98, 2.48], [5.91, 6.93, 8.47], [9.34, 6.32, 2.37], [7.84, 1.33, 10.27], [3.77, 0.19, 7.38], [4.31, 9.27, 2.18], [0.6, 6.75, 5.25], [10.28, 9.98, 10.34], [1.69, 0.96, 1.57], [2.09, 2.5, 9.08], [5.57, 5.82, 2.72], [1.28, 3.9, 3.24], [4.37, 0.7, 10.48], [2.76, 5.49, 8.14], [10.65, 4.34, 7.87], [8.93, 0.5, 2.42], [6.05, 2.71, 2.01]]}}, "density": {"method": "The volume that VASP's r²SCAN+rVV10 gave after the learned potential's quench.", "known_error": "It was 4% from the measured density (root mean square) in 45 oxide glasses and dense films.", "g_per_cm3": 6.64}, "thermal_conductivity": {"method": "Calculated by the harmonic theory of Allen and Feldman, in r²SCAN+rVV10 without spin, by our plane-wave PAW DFT code. That relaxed the cell's atoms again at its volume, to 0.003 eV/Å, and found its force constants by perturbation theory, at 500 eV and Γ. They were interpolated to 4×4×4 wavevectors, with the long-ranged forces of the Born charges. A mode's diffusivity sums its couplings to the others by the heat flux, and we gave that sum's delta function a Gaussian's standard deviation of 1 meV, which is four spacings of the lower half of the modes. The modes have Bose–Einstein statistics, and the structure is frozen at every temperature. Anharmonicity, the long free paths of sound waves, any electrons' heat and a film's interfaces are left out.", "known_error": "It usually reads low, and it failed its check on films. For about 55 bulk oxide glasses at room temperature, it gave a median 0.8 of the measured value, and 0.65 to 1.1 for eight in ten. About a quarter of those were measured as diffusivities, which we multiplied by our own heat capacities. For 19 oxide and nitride films the median was 0.8 too, but that range was 0.5 to 1.6, and it predicted the changes between one laboratory's films no better than assuming none. In–Zn and In–Ga–Zn oxides read 0.45 to 0.75, and no oxide of Hf or Zr could be checked. Other temperatures are nearly unchecked, and the cold values can be much lower still, as Si₃N₄'s was at 100 K.", "at_300_k_w_per_m_k": 0.812, "along_x_y_and_z_at_300_k_w_per_m_k": [0.794, 0.807, 0.835], "by_temperature_w_per_m_k": {"100 K": 0.442, "150 K": 0.588, "200 K": 0.69, "250 K": 0.762, "300 K": 0.812, "400 K": 0.874, "500 K": 0.907, "600 K": 0.927}}, "dielectric_response": {"method": "Perturbation theory in r²SCAN+rVV10 by our DFT code, on a shifted 2×2×2 mesh, with the ions' part from the harmonic modes at Γ. One soft mode can dominate that part in a cell.", "known_error": "These weren't themselves checked against measurements. In 356 oxide cells both constants were a median 2% above those of a method in VASP, whose static constant erred by about 25% against measured oxides. That one was 1.6 to 1.8 times too high for five of nine films with much La or Zr, and only 0.4 to 0.6 of the four highest measured constants, those of Nb₂O₅, SrTa₂O₆, LaLuO₃ and a bismuth borate.", "electronic_dielectric_constant": 4.34, "static_dielectric_constant": 14.2, "mean_born_charges_e": {"Ga": 3.08, "In": 3.36, "O": -2.11, "Sn": 4.06}}, "notes_on_the_results": {"remarks": ["1 of the 6 melts showed Bragg peaks at first, and ended amorphous only when cooled again, faster."]}, "run_times": ["r²SCAN+rVV10 relaxation, perturbation theory with a field and Allen–Feldman sums in our DFT code (104 atoms): 812 s on 16 vCPUs (AMD EPYC)."]}